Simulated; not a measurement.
{"material": "amorphous Si₆₆N₃₄ at 2.445 g/cm³", "family": "covalent amorphous films", "design": {"base": "Si", "second": "N", "second_percent": 34, "third": null, "third_percent": 0, "fourth": null, "fourth_percent": 0, "packing": 92}, "nominal_atomic_percent": {"N": 34.0, "Si": 66.0}, "method": "One cell of this glass, which learned potentials quenched from the melt and DFT then relaxed. One cell's values scatter about the glass's. Springs hindered gas molecules from forming while it was hot, and where there is Si they also hinder any O from bonding to C or H. The density is an input. So fast a quench leaves far more dangling bonds than a real film has, and the composition may really crystallise or unmix. VASP then calculated the cells in r²SCAN+rVV10 at one k-point, without spin. A cell counts as relaxed if no force is over 0.15 eV/Å. A learned potential proposes how the ions follow a strain or a field, and directions in which it slides are pinned. That can leave one cell's modulus a fifth too high. The moduli are Voigt's averages, an upper bound. Neighbours are counted within 0.4 Å of the sum of their covalent radii but not across four-membered rings, and their means are over the atoms other than hydrogen. The mean bond length averages each kind of bond's median, and leaves out bonds to hydrogen. The formation energy is from the elements' crystals and molecules, whose runs had their own cutoff and k-meshes, with no correction. The electrons' responses are plain r²SCAN's. The spectrum is of independent electrons on a finer mesh, with the empty bands raised by HSE06's shift. The index is at 633 nm, from ε∞ in a finite field, with that spectrum's dispersion. A defect's absorption can pull a cell's index below √ε∞.", "check_against_measurements": {"summary": "Against measurements on deposited films, at their measured densities, this method's mean error, and its root-mean-square error in a change, were: Young's modulus 15% high and 31% (9 cases, and 4 with no value); index 31% high and 76% (10 cases, and 7 with no value); dielectric constant κ 4% low and 23% (13 cases, and 1 with no value). Over amorphous materials of all sorts, they were 1% high and 2% for 50 bond lengths, and 1% high and 13% for 53 coordination numbers. The index did no better than predicting no change. No formation energy or thermal conductivity was compared.", "properties": {"Young's modulus": {"bar": "missed, with an error in a change of 31%, against a bar of 22% and 143% for predicting no change", "least_change_taken_as_resolved": "37%"}, "dielectric constant κ": {"bar": "missed, with an error in a change of 23%, against a bar of 15% and 40% for predicting no change", "least_change_taken_as_resolved": "27%"}, "mean bond length": {"bar": "missed, with an error in a change of 2.7% among films, against a bar of 2% and 22% for predicting no change", "least_change_taken_as_resolved": "4%"}, "mean coordination number": {"bar": "missed, with an error in a change of 13% (15% among films), against a bar of 10% and 69% for predicting no change", "least_change_taken_as_resolved": "17%"}}, "failed": {"refractive index": "an error in a change of 76%, against a bar of 3.5% and 18% for predicting no change"}}, "atoms_in_the_cell": {"N": 34, "Si": 66}, "density_g_per_cm3": 2.445, "youngs_modulus_gpa": 144.503, "mean_coordination": 3.62, "mean_bond_length_angstrom": 2.031, "formation_energy_ev_per_atom": -0.428, "pressure_gpa": -3.338, "bulk_modulus_gpa": 81.036, "shear_modulus_gpa": 60.069, "hse06_gap_between_levels_at_gamma_ev": 0.529, "failures": ["It gave no response to a field. Its gap in r²SCAN is under 0.25 eV, which is too narrow for a finite field."], "structure_from_the_learned_potential": {"cubic_cell_side_angstrom": 11.653, "positions_angstrom": {"N": [[0.025, 9.107, 6.553], [6.868, 8.264, 8.87], [7.961, 2.118, 11.632], [6.349, 11.456, 10.082], [0.979, 9.319, 11.078], [4.656, 1.538, 11.405], [11.351, 6.238, 6.619], [3.269, 3.584, 1.131], [11.59, 7.876, 8.93], [6.714, 10.548, 7.473], [6.85, 11.229, 1.255], [2.676, 9.668, 5.567], [5.869, 2.14, 2.028], [6.188, 8.833, 2.773], [9.23, 8.1, 7.36], [8.264, 0.949, 8.204], [4.502, 8.658, 7.408], [6.794, 8.331, 5.791], [9.874, 2.671, 9.676], [2.22, 7.406, 10.304], [8.336, 4.654, 10.549], [10.793, 5.245, 9.144], [6.617, 6.574, 11.244], [4.075, 11.483, 7.266], [8.925, 10.13, 9.308], [9.513, 7.365, 4.762], [5.843, 4.004, 0.033], [5.647, 8.937, 11.522], [1.961, 9.822, 8.326], [9.184, 7.293, 10.128], [0.723, 11.407, 6.143], [11.558, 6.673, 11.603], [6.401, 2.629, 9.391], [4.623, 6.81, 9.455]], "Si": [[0.236, 8.883, 3.22], [9.395, 4.039, 5.441], [11.026, 3.324, 1.247], [1.405, 8.678, 9.503], [3.806, 9.948, 4.274], [5.815, 10.661, 11.546], [9.708, 2.104, 11.31], [10.532, 0.313, 3.62], [4.228, 6.894, 7.758], [0.426, 10.477, 7.601], [7.034, 2.134, 7.814], [2.788, 11.431, 2.57], [0.131, 4.9, 7.703], [8.6, 8.434, 8.958], [0.208, 10.851, 11.352], [1.337, 7.727, 0.129], [7.916, 3.331, 3.813], [5.541, 11.652, 4.44], [10.498, 11.016, 9.371], [5.355, 5.772, 4.442], [9.63, 8.286, 3.244], [1.762, 2.59, 1.388], [6.193, 8.929, 7.369], [3.936, 3.529, 4.542], [5.375, 8.064, 1.418], [5.379, 1.307, 9.862], [8.56, 8.418, 5.761], [2.668, 7.146, 2.035], [3.209, 6.026, 10.109], [0.66, 6.536, 3.203], [9.382, 4.262, 9.237], [5.779, 2.245, 3.768], [8.887, 6.542, 1.819], [3.741, 0.098, 0.294], [7.936, 4.273, 7.247], [0.402, 1.199, 5.243], [8.855, 10.296, 4.138], [5.576, 8.233, 4.402], [5.753, 0.157, 6.757], [2.214, 1.89, 3.663], [10.84, 6.75, 10.015], [3.729, 1.31, 8.153], [11.043, 5.738, 1.364], [5.701, 5.209, 6.732], [7.323, 1.306, 1.377], [3.442, 5.318, 0.765], [3.999, 3.469, 6.934], [2.353, 4.41, 8.446], [1.704, 1.015, 11.147], [0.405, 10.891, 2.069], [10.976, 2.76, 6.696], [9.339, 1.983, 2.555], [0.959, 9.808, 5.303], [6.865, 10.468, 2.855], [7.138, 3.398, 10.766], [7.091, 5.34, 2.835], [10.98, 7.784, 7.309], [9.907, 1.45, 8.47], [5.786, 5.597, 0.805], [10.63, 6.042, 5.044], [5.877, 7.711, 10.21], [4.838, 2.847, 0.804], [7.585, 11.148, 8.849], [3.308, 9.915, 7.195], [8.269, 6.278, 11.188], [1.717, 2.094, 9.041]]}}, "structure_relaxed_by_dft": {"cubic_cell_side_angstrom": 11.653, "positions_angstrom": {"N": [[0.029, 9.095, 6.567], [6.877, 8.252, 8.848], [7.928, 2.192, 11.627], [6.363, 11.443, 10.091], [0.992, 9.293, 11.096], [4.671, 1.463, 11.417], [11.357, 6.24, 6.624], [3.232, 3.533, 1.1], [11.575, 7.882, 8.95], [6.709, 10.546, 7.473], [6.895, 11.257, 1.278], [2.673, 9.636, 5.563], [5.889, 2.174, 2.024], [6.245, 8.881, 2.828], [9.235, 8.084, 7.357], [8.272, 0.941, 8.201], [4.503, 8.634, 7.381], [6.806, 8.321, 5.793], [9.829, 2.749, 9.624], [2.189, 7.361, 10.311], [8.47, 4.524, 10.689], [10.773, 5.271, 9.118], [6.613, 6.402, 11.071], [4.07, 11.461, 7.283], [8.931, 10.112, 9.304], [9.528, 7.361, 4.754], [5.746, 3.977, 11.632], [5.849, 8.891, 11.551], [1.958, 9.797, 8.329], [9.165, 7.253, 10.125], [0.736, 11.392, 6.151], [11.525, 6.654, 11.639], [6.355, 2.607, 9.344], [4.602, 6.87, 9.474]], "Si": [[0.237, 8.86, 3.224], [9.399, 4.034, 5.47], [11.005, 3.348, 1.325], [1.399, 8.659, 9.519], [3.811, 9.943, 4.279], [5.884, 10.639, 11.577], [9.445, 2.971, 11.282], [10.541, 0.294, 3.617], [4.317, 6.899, 7.78], [0.421, 10.462, 7.607], [7.027, 2.099, 7.785], [2.785, 11.424, 2.597], [0.137, 4.907, 7.699], [8.606, 8.416, 8.949], [0.212, 10.81, 11.356], [1.333, 7.694, 0.163], [7.927, 3.34, 3.839], [5.473, 0.022, 4.437], [10.495, 10.993, 9.375], [5.341, 5.788, 4.376], [9.642, 8.335, 3.251], [1.73, 2.537, 1.338], [6.207, 8.923, 7.354], [3.895, 3.541, 4.498], [5.646, 8.009, 1.448], [5.352, 1.257, 9.848], [8.58, 8.421, 5.756], [2.685, 7.117, 2.049], [3.219, 6.017, 10.137], [0.684, 6.51, 3.226], [9.336, 4.33, 9.107], [5.767, 2.255, 3.77], [8.836, 6.592, 1.848], [3.767, 0.009, 0.332], [7.867, 4.29, 7.211], [0.402, 1.184, 5.245], [8.872, 10.316, 4.158], [5.586, 8.252, 4.409], [5.75, 0.139, 6.734], [2.18, 1.895, 3.643], [10.839, 6.751, 10.034], [3.726, 1.311, 8.124], [10.993, 5.767, 1.439], [5.664, 5.211, 6.69], [7.361, 1.335, 1.375], [3.402, 5.288, 0.769], [3.983, 3.454, 6.893], [2.389, 4.52, 8.363], [1.753, 0.95, 11.132], [0.42, 10.886, 2.07], [10.986, 2.738, 6.722], [9.331, 1.977, 2.593], [0.958, 9.785, 5.307], [6.885, 10.538, 2.918], [7.008, 3.374, 10.725], [7.071, 5.3, 2.76], [10.98, 7.778, 7.322], [9.908, 1.452, 8.504], [5.732, 5.577, 0.754], [10.653, 6.038, 5.041], [5.93, 7.698, 10.204], [4.811, 2.797, 0.796], [7.59, 11.133, 8.851], [3.295, 9.899, 7.192], [8.275, 6.278, 11.246], [1.739, 2.157, 9.07]]}}, "run_times": ["melt and quenches on learned NEPs in LAMMPS, and an anneal on PET-MAD-S 1.6, 6 runs (100 atoms): 4,116 to 6,666 s each on 4 vCPUs (AMD EPYC).", "r²SCAN+rVV10 relaxation in VASP, 6 runs (100 atoms): 488 to 1,319 s each on 16 vCPUs (AMD EPYC, Intel Xeon).", "r²SCAN response to a field in VASP, with no result, 2 runs: 90 to 6,215 s each on 16 vCPUs (AMD EPYC, Intel Xeon).", "r²SCAN+rVV10 elastic constants in VASP, 6 runs (100 atoms): 1,020 to 1,833 s each on 16 vCPUs (AMD EPYC, Intel Xeon).", "HSE06 levels in VASP, 4 runs (100 atoms): 106 to 225 s each on 16 vCPUs (AMD EPYC, Intel Xeon).", "r²SCAN optical spectrum in VASP, 4 runs (100 atoms): 484 to 1,356 s each on 16 vCPUs (AMD EPYC, Intel Xeon).", "r²SCAN response to a field in VASP, 2 runs (100 atoms): 1,411 to 1,719 s each on 16 vCPUs (AMD EPYC, Intel Xeon).", "r²SCAN+rVV10 force constants in VASP, 2 runs (100 atoms): 557 to 748 s each on 16 vCPUs (AMD EPYC)."]}